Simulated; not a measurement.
{"formula": "PtSn2", "space_group": "Fm-3m", "property": "dilute substitutional solute", "of": {"solute": "Cu"}, "method": {"name": "r²SCAN supercell, relaxed in a fixed cell and corrected for its strain", "program": "dft", "known_error": "In pure non-magnetic metals, plain r²SCAN missed 22 measured heats of solution by 0.13 eV on average and up to 0.5, 32 changes of volume by 0.6 Å³ and up to 3.8, with transition metals' the worst, and 18 bindings with a vacancy by 0.07 eV and up to 0.2, and all three heats at saturation were 0.3 to 0.7 eV too high; no compound was checked."}, "notes": ["One atom of Cu took the place of one of Sn or Pt in a supercell of 48 atoms that repeats every 11.2 Å, and the atoms were relaxed in the fixed cell. Each of two unlike sites was calculated.", "The values leave out spin–orbit coupling."], "values": {"replaces": "Sn", "heat_of_solution_from_its_element_eV": 0.12, "chemical_potential_of_the_replaced_atom_for_that_heat_from_its_element_eV": -0.07, "heat_of_solution_at_saturation_eV": 0.12, "change_of_volume_Å3_per_solute_atom": -16.9, "strongest_binding_with_a_neighbouring_vacancy_that_is_not_rare_at_that_chemical_potential_eV": -0.89, "that_vacancy_is_of": "Sn"}, "structure": {"cell": {"a": 6.48}, "sites": [["Pt", "4a", 0, 0, 0], ["Sn", "8c", 0.25, 0.25, 0.25]], "relaxed_in": "r²SCAN", "starting_structure": "a measured one from the Crystallography Open Database"}, "ground_state": {"method": "r²SCAN", "program": "dft", "energy_above_hull_meV_per_atom": 0, "magnetic_order": "none"}, "notes_on_the_results": {"notes": ["Its heat of solution on Sn is 0.12 eV, counted from fcc Cu (space group Fm-3m). That is for the growth of the host that favours the solute most, with a chemical potential, counted from the element at 0 K, of −0.07 eV for Sn, in equilibrium with solid Pt₂Sn₃ from the Materials Project. The heat would be 0.30 eV on Pt, in the growth that favours each. So those differences needn't be site preferences. The Cu prefers the site of Sn to that of Pt by 0.32 eV where the host is grown poorest in Sn, and the site of Sn to that of Pt by 0.11 eV where it is poorest in Pt. None of the compounds of Cu that were calculated would form first in that growth, so the heat at saturation is the same. The higher the heat at saturation, the less dissolves.", "With the Cu on Sn, relaxing moves the nearest atoms: 4 Pt by 0.08 Å outwards; 6 Sn by 0.17 Å inwards. The Cu stays on the site, and as nearest neighbours has 4 Pt at 2.89 Å and 6 Sn at 3.07 Å. By the cell's stress and the host's bulk modulus, each atom of Cu would shrink the crystal by 16.9 Å³, or 75% of a mean atom's volume. For the fixed cell's strain, 0.06 eV has been taken off its energy there. For a large misfit, larger cells changed the heats by up to 0.2 eV in our three tests, and may change them by more. The Cu has next to no moment.", "On Pt the Cu would change the volume by −1.4 Å³, and has 8 Sn at 2.77 Å.", "Its binding energy with a vacancy of Sn at 3.24 Å is −0.89 eV, so they repel. There the Cu, which is on Sn, moves 0.39 Å away from the empty site. With other neighbours it is −0.18 eV for Pt at 2.81 Å. Each is counted from the solute and the vacancy in cells of their own, with every cell corrected for its strain. A lone vacancy takes 0.22 eV on Sn and 0.80 eV on Pt, in the growth for which the heat of solution is given. A kind that takes over 0.3 eV more than the cheapest is rare, and its binding doesn't count.", "No site between the atoms was calculated. Each cell was relaxed again after the Cu, or a lone vacancy's neighbour, had been pushed 0.3 Å off its place, so that no symmetry could hold it. That lowered the cell's energy by 0.02 eV for the pair with a vacancy of Sn at 3.24 Å, and the results above are for that form. A lower form may still have been missed. Zero-point motion and the entropy of vibrations are left out."]}, "run_times": {"this_property": ["Choice of a supercell: 2 s on 16 vCPUs (Intel Xeon).", "r²SCAN single point, 3 runs (3 atoms, 2,000 k-points): 8 to 9 s each on 4 vCPUs (Intel Xeon), summing to 25 s.", "r²SCAN single point, 17 runs: from 12 s (48 atoms, 3×3×3 k-mesh, spin-polarised) to 5.5 min (47 atoms, 5×5×5 k-mesh) on 16 vCPUs, summing to 21 min.", "r²SCAN relaxation in a fixed cell, 19 runs (3×3×3 k-mesh): from 6 s (48 atoms, 3 steps) to 3.5 min (47 atoms, 5 steps) on 16 vCPUs, summing to 15 min.", "Together these used 9.6 vCPU-hours.", "Its runs, timed or not, include those on the perfect crystal, but not any shared ones behind its elements' energies and its competing phases."]}}